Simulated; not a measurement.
{"formula": "LaLuO3", "space_group": "Pnma", "property": "a calculation that gave no result", "of": {"calculation": "a search for hops in a learned potential", "settings": {"ion": "La", "by": "interstitial"}}, "method": {"name": "a search for hops in a learned potential, for the crystal as relaxed in r²SCAN", "program": "UPET 0.3.1, and the DFT code"}, "notes": ["The remaining notes are on the crystal's structure and ground state.", "The gap in r²SCAN is typically 20 to 30% too narrow, by our tests."], "caution": "Some of these results are doubtful; see the notes after them.", "structure": {"cell": {"a": 6.009, "b": 8.373, "c": 5.818}, "sites": [["La", "4c", 0.0491, 0.25, 0.4856], ["Lu", "4a", 0, 0, 0], ["O", "4c", 0.4498, 0.25, 0.62], ["O", "8d", 0.1963, 0.5637, 0.6947]], "relaxed_in": "r²SCAN", "starting_structure": "a calculated one from the Materials Project"}, "ground_state": {"method": "r²SCAN", "program": "dft", "energy_above_hull_meV_per_atom": 0, "magnetic_order": "none"}, "notes_on_the_results": {"notes": ["No barrier is given for interstitial La, since the search in the learned potential failed to reach the saddle of a hop that may decide the barrier, and a second search, in PET-OMat, gave no sound path either. So DFT had no sound path to calculate. The search ran in the learned potential PET-MAD, in a supercell of 80 atoms that repeats every 11.6 Å, with the crystal's lattice held. The interstitial and its saddles were then relaxed again in a cell of 320 atoms (16.7 Å), whose energies are given. The potential has no notion of charge. The interstitial can rest in several forms. Form A is at (0.20, 0.75, 0.36), with 6 O at 2.26 to 2.61 Å and 4 Lu at 3.08 to 3.30 Å. Form B, which is 0.41 eV higher, is a pair of La atoms 2.76 Å apart that share one La site. Energies are counted from the interstitial's lowest form. The interstitial's lowest hops are one from form B to form B, in which the interstitial only turns in place, 2 atoms moving by 1.46 and 1.46 Å, with its saddle at 0.41 eV; one from form A to form B, in which 3 atoms move together, by 3.17, 1.75 and 1.56 Å, at 0.53 eV (0.95 in the smaller cell); one from form A to form B, in which 2 atoms move together, by 1.45 and 1.28 Å, at 0.63 eV (0.46 in the smaller cell); one from form B to form B, in which 3 atoms move together, by 2.34, 1.56 and 1.56 Å, at 0.70 eV (0.94 in the smaller cell); one from form B to form B, in which 3 atoms move together, by 3.78, 1.28 and 1.28 Å, at 0.86 eV. Of 18 candidate hops, 15 were followed to a saddle, and 5 of those proved to be several hops in a row. As the potential relaxes them, without DFT, the hops that it followed to a saddle cross the crystal along b at 0.53 eV, which fails a check and may be far off. That figure doesn't count as a value. Halfway along, and roughly relaxed by the potential in the smaller cell, one hop whose saddle wasn't reached lies at 0.30 eV. The search broke down there, so that is no result. Its band had its highest image at 20.90 eV when given up, which is no result either. The search was then repeated with PET-OMat as the potential. As the potential relaxes them, without DFT, the hops that it followed to a saddle cross the crystal along b at 0.58 eV, which fails a check and may be far off. That figure doesn't count as a value. Halfway along, and roughly relaxed by the potential in the smaller cell, one hop whose saddle wasn't reached lies at 0.15 eV (though its saddle is probably over 0.27). The search broke down there, so that is no result. Every barrier, place, length and energy here, but the perfect crystal's, comes from structures that the learned potential relaxed and DFT didn't. Fixed settings of the search for hops, unless a run says otherwise: BFGS relaxes the defect's forms to 0.015 eV/Å or for 150 steps, whichever comes first. A band starts with 5 to 9 images between its ends, and has springs of 1 eV/Å² and the improved tangent. FIRE moves it to 0.3 eV/Å or for 25 steps, and then, with its top image climbing and looser limits for the others, to 0.04 eV/Å or for 80 steps. A band that passes a resting place is split there. A top image that hasn't settled is then moved on its own, by BFGS. A hop is given up if its ends relax to other places, if over 0.12 eV/Å is left on its top image, or if an atom jumps over 2.2 Å between images. In a larger cell BFGS relaxes each form and saddle to 0.01 eV/Å or for 110 steps, with a saddle kept from moving along its band. Any band still running 120 minutes into the search is stopped, and so is any relaxation at 180 minutes. Within one search, any second potential only recalculates the energies, with no atom moved, and its figures aren't given here.", "In hindsight, the atoms don't move in step in the hop whose moves are 3.78, 1.28 and 1.28 Å, though they're said to move together. At the top of its path, at least one of them has under a third of the fastest one's pace, for the length of its move."]}, "run_times": {"this_calculation": ["The learned potential PET-MAD, relaxations and nudged elastic bands for an interstitial's hops (81 atoms, at least 15 paths, minima and saddles relaxed again with 321 atoms): 53 min on 16 vCPUs (Intel Xeon).", "The learned potential PET-OMat, relaxations and nudged elastic bands for an interstitial's hops (81 atoms, at least 23 paths, minima and saddles relaxed again with 321 atoms): 72 min on 16 vCPUs (Intel Xeon).", "Together these used 33 vCPU-hours."]}}